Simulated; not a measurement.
{"formula": "La2Ir3Ga", "space_group": "R-3m", "property": "orbital make-up of the electronic states", "method": {"name": "r²SCAN, with Löwdin's projections of the states", "program": "our DFT code", "known_error": "In our tests on 61 crystals, our DFT code and VASP agreed within 0.05 eV on a centre and 1 point on a share nine times in ten, but another choice of orbitals often changes a share by 10 to 60% of itself, and typically moves a centre by 0.1 eV, or by 0.3 for an early metal's d and 0.7 for a metal's p."}, "notes": ["Our DFT code projects the states on free atoms' orbitals, made orthogonal by Löwdin's method, and our own script averages over energy, so counts and shares are approximate.", "A shell's centre is the mean energy of the middle 80% of its filled states, over all its element's atoms, and its marks are the means around their 10% and 90% points. Its count includes its share of the bonds, so a formally empty shell has one too.", "Energies are from the Fermi level, and states are counted down to −12 eV, or −17 for La 5d, Ga 4s and Ga 4p. A shell may have gaps between its marks, so its centre is a mean and needn't be a level. Weight in a distant band can pull a mark far out, and the centre too.", "Densities of states are of both spins, and are converged to about 5%, except beside narrow peaks and in dips. Those at the Fermi level are averaged over about 0.1 eV, so beside a steep edge they take in its tail.", "The rest of the states lies in shells that aren't named, such as most elements' outer s, or in no orbital, as between the atoms. Most metals' empty p shells aren't projected on, so their neighbours' counts and shares take in part of that weight.", "The d shell of La is wide enough to take in part of the neighbours' states, so its weight in the filled states and at the Fermi level can be too high.", "The f shell of La is empty in the free atom, so its count is mixed in from other states, and its weight in the filled states and at the Fermi level depends much on the projection.", "These states are calculated without spin–orbit coupling, which would split Ir 5d."], "structure": {"cell": {"a": 5.704, "c": 12.233}, "sites": [["La", "6c", 0, 0, 0.3715], ["Ir", "9d", 0.5, 0, 0.5], ["Ga", "3a", 0, 0, 0]], "relaxed_in": "r²SCAN", "starting_structure": "a calculated one from the Alexandria database"}, "values": {"filled_shells": {"La 5d": {"electrons_per_atom": 2.2, "centre_eV": -3.03, "lower_mark_eV": -6.1, "upper_mark_eV": -0.7}, "La 4f": {"electrons_per_atom": 0.3, "centre_eV": -2.11, "lower_mark_eV": -4.1, "upper_mark_eV": -0.5}, "Ir 5d": {"electrons_per_atom": 8.0, "centre_eV": -2.61, "lower_mark_eV": -4.4, "upper_mark_eV": -0.9}, "Ga 4s": {"electrons_per_atom": 1.1, "centre_eV": -7.56, "lower_mark_eV": -8.7, "upper_mark_eV": -3.8}, "Ga 4p": {"electrons_per_atom": 2.2, "centre_eV": -3.43, "lower_mark_eV": -5.9, "upper_mark_eV": -0.8}}, "states_at_the_fermi_level_per_eV_per_atom": 0.39, "mean_states_per_eV_per_atom_in_ranges_from_the_fermi_level": {"−1.5 to 0 eV": 0.82, "−0.3 to 0 eV": 0.52, "0 to 0.3 eV": 0.48, "0 to 1.5 eV": 0.54}, "shares_at_the_fermi_level_percent": {"Ir 5d": 40, "La 5d": 29, "Ga 4p": 10, "La 4f": 5, "Ga 4s": 1, "the rest": 16}, "states_at_the_fermi_level_per_eV_per_atom_of_its_element": {"La 5d": 0.33, "La 4f": 0.061, "Ir 5d": 0.31, "Ga 4s": 0.02, "Ga 4p": 0.23}}, "ground_state": {"method": "r²SCAN", "program": "our DFT code", "energy_above_hull_meV_per_atom": 16, "magnetic_order": "none"}, "notes_on_the_results": {"notes": ["Within 1.5 eV of the Fermi level the density of states, per eV and atom and averaged over about 0.1 eV, is highest (1.30) at −1.20 eV. Within 1.5 eV of the Fermi level it is lowest (0.38) at −0.05 eV."]}, "run_times": {"this_property": ["Our DFT code, r²SCAN single point with density of states (6 atoms, 8×8×8 k-mesh, 14×14×14 k-mesh for the density of states): 12 s on 16 vCPUs (AMD EPYC)."]}}